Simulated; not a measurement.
{"formula": "Y5RuSb2", "space_group": "Pnma", "property": "Mössbauer parameters", "of": {"nucleus": "121Sb"}, "method": {"name": "r²SCAN+rVV10", "program": "dft", "known_error": "In our tests its isomer shifts missed 16 measured ones by 0.5 mm/s on average, and its quadrupole couplings missed 83 measured ones of various elements, three of them Sb's, by 10% in the median."}, "notes": ["The parameters are for atoms at rest. Velocities are for the γ ray of 37.13 keV. The coupling is eQVzz, for the ground level's tabulated quadrupole moment Q of −543 mb (Stone, IAEA, INDC(NDS)-0833, 2021).", "The isomer shift is against InSb, from the density at the nucleus by a straight line that is fitted to the measured shifts of 16 sites. In our tests that line put InSb itself at +0.47 mm/s, and not at zero. How well it ranks similar crystals hasn't been tested.", "Spin–orbit coupling is left out, which can move the gradients at and beside Sb. In our tests it moved some heavy elements' by next to nothing, and Bi's in Bi₂Se₃ by over half.", "Where the asymmetry is near 1, the signs and Vzz's axis say little."], "structure": {"cell": {"a": 12.212, "b": 8.889, "c": 7.851}, "sites": [["Y", "4c", 0.0027, 0.25, 0.0446], ["Y", "4c", 0.1954, 0.25, 0.6312], ["Y", "4c", 0.2914, 0.25, 0.1593], ["Y", "8d", 0.0673, 0.5357, 0.3217], ["Ru", "4c", 0.0106, 0.25, 0.4316], ["Sb", "8d", 0.1718, 0.0064, 0.9333]], "relaxed_in": "r²SCAN+rVV10", "starting_structure": "a guess, made by putting other elements into another crystal's structure, and relaxing or resizing it with learned potentials"}, "values": {"sites": {"Sb": {"isomer_shift_mm_per_s": 1.75, "quadrupole_coupling_mm_per_s": 1.78, "Vzz_1e21_V_per_m2": 4.07, "asymmetry": 1.0}}}, "ground_state": {"method": "r²SCAN+rVV10", "program": "dft", "energy_above_hull_meV_per_atom": 0, "magnetic_order": "none"}, "notes_on_the_results": {"notes": ["At Sb the asymmetry is so near 1 that the quadrupole coupling and Vzz have no sign.", "By Löwdin's projections, Sb's valence shell holds 1.49 s and 3.96 p electrons, of which the p orbital along the axis of Vzz holds 1.32 electrons, and the two across it 1.32 each on average. These counts move charge from anions to cations, so they compare only between sites with like neighbours, and to about 0.03 electron. In our tests an imbalance of under 0.2 electron followed the gradient poorly. In a few test crystals an s electron was worth about −19 mm/s of shift, and a p electron +1."]}, "run_times": {"this_property": ["r²SCAN+rVV10 single point with electric field gradients, 2 runs (32 atoms): 52 s (72 k-points) and 63 s (120 k-points) on 16 vCPUs (Intel Xeon).", "r²SCAN+rVV10 single point (32 atoms, 120 k-points): 81 s on 16 vCPUs (Intel Xeon).", "Together these used 52 vCPU-minutes."]}}